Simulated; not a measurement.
{"film": "amorphous In–Ga–Zn oxide (In:Ga:Zn = 2:1:3)", "defect": "none", "method": "Plane-wave PAW DFT in VASP 6.6.1, with the potentials In_d, Ga_d_GW, Zn, O and H, at 450 eV, in a periodic amorphous cell of about 72 metal atoms, made self-consistent at the one k-point (¼, ¼, ¼). Each run begins with a rough one in PBEsol, which in a charged cell gives a BRMIX warning, as it starts from neutral atoms. Every run is a single point at a structure that r²SCAN relaxed in our DFT code, in a cell that a learned potential had quenched. r²SCAN and LAK are meta-GGAs, and HSE06 is a screened hybrid. A quadrupole coupling, as NMR sees it, is C_Q = eQV_zz/h, where V_zz is the largest principal value in size of the electric field gradient at the nucleus, with the atoms at rest and no spin. η is that tensor's asymmetry, from 0 to 1, and near 1 the sign of C_Q means little. Q is 2.85783 for ²H, −25.58 for ¹⁷O, 772 for ¹¹⁵In, 107 for ⁷¹Ga and 122 for ⁶⁷Zn, in mb (Pyykkö, Mol. Phys. 116, 1328, 2018), the last good to 8%. The cores are frozen, so their polarisation is left out. Semicore r²SCAN frees the s and p shells under the metals' d shells, with their _sv_GW potentials at 520 eV. In, Ga and Zn count as bonded to O within 2.65, 2.35 and 2.5 Å, and to H within 2.45, 2.2 and 2.25, and H to O within 1.3.", "film's_making": "The film is modelled by 7 cubic, periodic and stoichiometric cells of 162 atoms, with no surface and no hydrogen of their own. A learned potential cooled each from a melt, at 10 K/ps from 1,900 to 700 K, at no pressure. 3 more of this film's cells were dropped for beginning to crystallise. r²SCAN relaxed the cells to zero pressure, though a cube keeps a shear stress of about 1 GPa, and aged them: it put a vacancy (neutral, and +2) or a proton at each O, or a hydride beside each metal atom, relaxed, undid that and relaxed again, and kept any form that was over 0.04 eV lower with no O–O or metal–metal bond. A wider search can still find lower ones. A sputtered or ALD film isn't made so, and its structure may differ.", "known_errors": "Against PySCF's r²SCAN with all electrons in 11 small molecules, the gradients at In, Ga and Zn were on average 10 to 12% too small with the usual potentials, and 2 to 4% with semicore ones, which free the next s and p shells. With either they were about 4% too small at O, and 3% too large at H. In four cells of amorphous InGaZnO₄, semicore potentials raised In's by 10%, Ga's by 9% and Zn's by 4%. No value here is corrected for that. In five defects' cells with the usual potentials, a cutoff of 600 eV or four k-points moved an element's in r²SCAN by under 1% on average. No larger cell was tried, and no second code has repeated a film.", "lab_check": "Against seven measured couplings of Zn, Ga and O in crystalline oxides and hydroxides, r²SCAN's median miss was 20%, which misses our bar of 15%, LAK's 20% and HSE06's 18%. r²SCAN's were 20 to 26% too small at three Ga, 43% at the one Zn, and up to 17% too large at three O. With semicore potentials, which we tried afterwards, its median miss was 18%. We found none at In or H, or in a film.", "series": "Quadrupole couplings: perfect cells of amorphous In–Ga–Zn oxide (In:Ga:Zn = 2:1:3)", "cell": {"name": "cell 5", "atoms": "In24 Ga12 Zn36 O90", "side_Å": 12.71, "film's_density_g/cm³": 6.06}, "¹¹⁵In": {"columns": "the atom (and its neighbours), its shortest and longest bonds in Å, C_Q in MHz in r²SCAN, LAK, HSE06 and semicore r²SCAN, and η in r²SCAN", "rows": ["0 (5 O) 2.02 2.20 -123 -120 -131 -139 0.09", "1 (6 O) 2.10 2.25 124 123 128 139 0.77", "2 (5 O) 2.05 2.52 210 209 222 217 0.92", "3 (5 O) 2.14 2.16 234 233 249 263 0.46", "4 (6 O) 2.10 2.30 -183 -182 -189 -187 0.72", "5 (5 O) 2.09 2.19 288 283 303 323 0.33", "6 (5 O) 2.05 2.22 218 216 231 258 0.69", "7 (6 O) 2.08 2.41 182 180 189 186 0.54", "8 (5 O) 2.05 2.20 160 159 168 191 0.65", "9 (6 O) 2.12 2.59 -183 -181 -193 -206 0.92", "10 (4 O) 2.04 2.12 -275 -271 -293 -306 0.97", "11 (6 O) 2.11 2.29 -171 -170 -180 -186 0.77", "12 (6 O) 2.08 2.27 200 197 210 232 0.19", "13 (6 O) 2.15 2.37 77 77 81 99 0.44", "14 (4 O) 2.08 2.12 193 190 208 211 0.64", "15 (6 O) 2.07 2.48 181 180 193 190 0.36", "16 (5 O) 2.06 2.28 -191 -188 -201 -202 0.72", "17 (5 O) 2.07 2.25 230 228 244 252 0.71", "18 (6 O) 2.09 2.39 -184 -182 -193 -194 0.84", "19 (5 O) 2.04 2.26 272 269 290 286 0.74", "20 (6 O) 2.08 2.33 112 110 117 129 0.68", "21 (5 O) 2.08 2.19 165 162 173 188 0.88", "22 (6 O) 2.14 2.25 114 113 120 131 0.79", "23 (6 O) 2.09 2.36 -207 -206 -219 -223 0.11"], "mean_size_of_C_Q_MHz": {"all": {"r²SCAN": 187, "LAK": 185, "HSE06": 197, "semicore r²SCAN": 206}, "the 10 with 5 O": {"r²SCAN": 209, "LAK": 207, "HSE06": 221, "semicore r²SCAN": 232}, "the 12 with 6 O": {"r²SCAN": 160, "LAK": 158, "HSE06": 168, "semicore r²SCAN": 175}}}, "⁷¹Ga": {"columns": "the atom (and its neighbours), its shortest and longest bonds in Å, C_Q in MHz in r²SCAN, LAK, HSE06 and semicore r²SCAN, and η in r²SCAN", "rows": ["24 (4 O) 1.81 1.88 -18.4 -18.3 -19.2 -20.1 0.58", "25 (4 O) 1.84 1.90 -12.3 -12.2 -12.8 -13.7 0.60", "26 (5 O) 1.81 2.24 -28.6 -28.7 -29.8 -30.6 0.80", "27 (5 O) 1.89 2.07 9.9 10.0 10.4 11.4 0.38", "28 (4 O) 1.81 1.86 18.5 18.3 19.3 19.9 0.38", "29 (4 O) 1.83 1.94 17.3 17.5 17.8 18.4 0.49", "30 (5 O) 1.91 2.10 13.3 13.4 13.8 15.1 0.14", "31 (4 O) 1.82 1.87 -16.6 -16.7 -17.5 -17.7 0.71", "32 (4 O) 1.81 1.90 19.1 19.2 19.9 20.4 0.64", "33 (4 O) 1.82 1.84 13.0 13.0 13.6 14.0 0.95", "34 (4 O) 1.80 1.90 18.9 18.9 19.7 20.3 0.56", "35 (4 O) 1.82 1.89 -14.6 -14.6 15.1 -16.2 0.99"], "mean_size_of_C_Q_MHz": {"all": {"r²SCAN": 16.7, "LAK": 16.8, "HSE06": 17.4, "semicore r²SCAN": 18.2}, "the 9 with 4 O": {"r²SCAN": 16.5, "LAK": 16.5, "HSE06": 17.2, "semicore r²SCAN": 17.9}, "the 3 with 5 O": {"r²SCAN": 17.3, "LAK": 17.4, "HSE06": 18.0, "semicore r²SCAN": 19.0}}}, "⁶⁷Zn": {"columns": "the atom (and its neighbours), its shortest and longest bonds in Å, C_Q in MHz in r²SCAN, LAK, HSE06 and semicore r²SCAN, and η in r²SCAN", "rows": ["36 (4 O) 1.93 1.97 12.3 12.6 12.8 -12.7 0.92", "37 (5 O) 1.96 2.19 7.2 7.4 7.4 7.4 0.85", "38 (4 O) 1.97 2.05 -10.6 -10.8 -10.8 -11.6 0.32", "39 (5 O) 1.93 2.23 -25.4 -25.9 -26.5 -24.8 0.22", "40 (4 O) 1.91 2.17 -27.6 -28.0 -28.5 -27.6 0.70", "41 (4 O) 1.89 2.00 -19.2 -19.3 -20.1 -20.0 0.67", "42 (4 O) 1.94 2.02 -19.0 -19.3 -20.1 -20.1 0.54", "43 (4 O) 1.91 2.04 -19.6 -19.8 -20.7 -20.1 0.41", "44 (5 O) 1.94 2.22 -23.3 -23.7 -24.4 -23.9 0.56", "45 (4 O) 1.94 2.05 -13.8 -14.1 -14.3 -15.2 0.21", "46 (4 O) 1.85 2.08 -29.4 -29.8 -31.0 -29.8 0.46", "47 (4 O) 1.95 2.05 21.7 22.0 22.1 22.7 0.73", "48 (4 O) 1.90 2.06 30.4 31.1 31.0 30.6 0.80", "49 (4 O) 1.90 2.03 12.4 12.6 12.6 13.3 0.88", "50 (5 O) 1.95 2.18 -26.9 -27.4 -27.5 -26.5 0.72", "51 (4 O) 1.99 2.05 17.0 17.5 17.4 18.1 0.67", "52 (5 O) 2.00 2.17 17.6 18.0 17.7 19.0 0.08", "53 (4 O) 1.99 2.06 5.2 5.2 5.3 5.0 0.70", "54 (4 O) 1.95 2.02 19.5 19.9 20.0 20.5 0.67", "55 (4 O) 1.97 2.02 11.8 12.1 12.0 -13.1 0.96", "56 (3 O) 1.81 2.02 51.1 51.6 52.3 53.1 0.81", "57 (4 O) 1.90 2.09 25.1 25.6 25.6 25.4 0.49", "58 (4 O) 1.94 2.04 19.7 20.1 20.0 20.5 0.76", "59 (5 O) 1.92 2.50 12.0 12.3 12.2 12.3 0.62", "60 (4 O) 1.93 2.03 15.3 15.4 15.7 16.0 0.65", "61 (4 O) 1.91 2.16 33.2 33.8 33.7 34.8 0.70", "62 (4 O) 1.88 2.03 31.6 32.1 32.1 33.0 0.63", "63 (4 O) 1.92 2.03 23.6 24.0 23.8 25.0 0.23", "64 (4 O) 1.89 2.03 -24.2 -24.5 -25.5 -24.7 0.61", "65 (4 O) 1.89 2.05 21.0 21.4 21.7 21.3 0.28", "66 (4 O) 1.87 2.30 37.2 37.8 38.2 38.4 0.86", "67 (4 O) 1.90 2.06 18.6 18.8 19.0 17.9 0.53", "68 (4 O) 1.93 2.05 20.9 21.3 21.1 22.8 0.55", "69 (4 O) 1.85 2.09 -31.7 -31.9 -33.3 -31.9 0.17", "70 (4 O) 1.93 1.99 -8.1 -8.2 -8.4 -8.7 0.48", "71 (4 O) 1.95 2.13 21.8 22.3 22.3 21.8 0.82"], "mean_size_of_C_Q_MHz": {"all": {"r²SCAN": 21.2, "LAK": 21.6, "HSE06": 21.9, "semicore r²SCAN": 21.9}, "the 29 with 4 O": {"r²SCAN": 20.7, "LAK": 21.1, "HSE06": 21.3, "semicore r²SCAN": 21.5}, "the 6 with 5 O": {"r²SCAN": 18.7, "LAK": 19.1, "HSE06": 19.3, "semicore r²SCAN": 19.0}}}, "¹⁷O": {"columns": "the atom (and its neighbours), its shortest and longest bonds in Å, C_Q in MHz in r²SCAN, LAK, HSE06 and semicore r²SCAN, and η in r²SCAN", "rows": ["72 (In2GaZn) 1.98 2.25 -2.17 -2.05 -2.30 -2.14 0.55", "73 (In3Zn) 1.99 2.21 0.81 0.79 0.78 0.82 0.79", "74 (In2Ga) 1.91 2.41 5.77 5.40 6.04 5.77 0.28", "75 (InZn3) 1.93 2.22 -1.64 -1.55 -1.72 -1.64 0.40", "76 (In2GaZn) 1.88 2.23 -1.81 -1.76 -1.89 -1.81 0.39", "77 (Zn4) 1.85 2.03 1.85 1.81 1.88 1.85 0.91", "78 (GaZn3) 1.89 2.18 1.10 -1.07 -1.16 -1.11 1.00", "79 (GaZn3) 1.84 2.20 1.76 -1.63 1.92 1.78 0.99", "80 (Ga2Zn) 1.81 2.05 4.51 4.23 4.68 4.53 0.76", "81 (InZn3) 1.97 2.28 -1.27 -1.20 -1.25 -1.24 0.13", "82 (In2Zn2) 1.97 2.23 -1.08 -1.05 -1.14 -1.07 1.00", "83 (In3Zn) 2.04 2.33 -3.81 -3.64 -3.97 -3.77 0.68", "84 (Ga2Zn) 1.82 2.00 4.28 4.01 4.45 4.29 0.30", "85 (In2Zn2) 1.92 2.28 2.17 1.96 2.31 2.16 0.69", "86 (InGaZn) 1.85 2.05 4.87 4.51 5.08 4.87 0.70", "87 (GaZn2) 1.82 1.93 4.82 4.44 5.03 4.82 0.69", "88 (InZn2) 1.88 2.04 4.79 4.34 5.04 4.79 0.20", "89 (In2Zn2) 1.97 2.26 2.15 1.94 2.30 2.15 0.54", "90 (InGaZn) 1.92 2.13 4.31 4.08 4.48 4.32 0.63", "91 (In2Ga) 1.87 2.15 4.45 4.12 4.70 4.44 0.72", "92 (InGaZn) 1.85 2.16 5.08 4.79 5.23 5.07 0.45", "93 (In2Ga) 1.83 2.16 3.85 3.52 4.11 3.85 0.81", "94 (InGaZn) 1.84 2.08 4.86 4.49 5.10 4.86 0.38", "95 (In2GaZn) 1.84 2.36 2.32 2.29 2.38 2.33 0.68", "96 (InZn3) 1.85 2.25 3.46 3.33 3.54 3.45 0.48", "97 (InGaZn2) 1.82 2.14 -1.85 -1.78 -1.94 -1.86 0.89", "98 (In2Ga) 1.83 2.15 3.29 3.06 3.48 3.30 0.74", "99 (InZn3) 1.90 2.19 3.75 3.56 3.93 3.74 0.23", "100 (GaZn3) 1.90 2.02 -2.02 -1.94 -2.13 -2.03 0.92", "101 (In2GaZn2) 1.89 2.50 0.90 0.88 0.99 0.90 0.89", "102 (In2GaZn) 1.90 2.20 2.76 2.57 2.89 2.76 0.21", "103 (Zn3) 1.81 1.94 4.85 4.57 4.98 4.85 0.33", "104 (In2GaZn) 1.84 2.30 -2.45 -2.31 -2.56 -2.46 0.90", "105 (In3Zn) 2.05 2.24 -2.17 -2.01 -2.35 -2.16 0.57", "106 (In2GaZn) 1.87 2.25 3.15 3.01 3.32 3.15 0.58", "107 (InGaZn2) 1.90 2.18 1.69 1.56 1.78 1.70 0.94", "108 (InGaZn) 1.86 2.08 5.14 4.85 5.34 5.12 0.22", "109 (In2GaZn) 1.84 2.29 -2.27 -2.15 -2.37 -2.27 0.59", "110 (In2Zn2) 1.97 2.28 -3.38 -3.25 -3.59 -3.37 0.83", "111 (InZn3) 2.02 2.26 2.54 2.49 2.57 2.53 0.79", "112 (InZn3) 2.03 2.21 -2.99 -2.89 -3.03 -2.95 0.36", "113 (GaZn3) 1.94 2.24 2.73 2.53 2.76 2.71 0.07", "114 (In2Zn2) 1.96 2.20 -2.39 -2.28 -2.52 -2.38 0.22", "115 (In2GaZn) 1.88 2.26 -1.86 1.76 -1.97 -1.89 0.98", "116 (InGaZn) 1.81 2.12 4.26 3.84 4.54 4.26 0.46", "117 (In2Zn2) 1.99 2.23 2.51 2.39 2.62 2.51 0.74", "118 (GaZn3) 1.94 2.05 -2.21 -2.16 -2.32 -2.23 0.53", "119 (Zn4) 1.90 2.14 -2.76 -2.65 -2.82 -2.75 0.54", "120 (In2Zn) 1.97 2.18 3.37 3.17 3.56 3.36 0.61", "121 (GaZn3) 1.82 2.23 -2.45 -2.38 -2.55 -2.46 0.36", "122 (In2Zn2) 1.91 2.19 -2.92 -2.77 -3.01 -2.91 0.86", "123 (In3Zn) 1.87 2.23 2.33 2.30 2.34 2.33 0.71", "124 (InGaZn) 1.81 2.09 4.25 3.89 4.47 4.25 0.73", "125 (InZn2) 1.91 2.02 4.79 4.33 5.06 4.79 0.40", "126 (InZn3) 1.96 2.19 -2.37 -2.30 -2.42 -2.36 0.57", "127 (In3Zn) 1.98 2.27 -2.59 -2.41 -2.67 -2.57 0.60", "128 (In2Zn2) 2.04 2.16 3.43 3.27 3.58 3.41 0.66", "129 (In3) 2.08 2.22 3.50 3.10 3.83 3.50 0.28", "130 (InGa2) 1.82 2.10 3.79 3.55 3.96 3.79 0.20", "131 (InGaZn) 1.80 2.09 5.00 4.58 5.25 5.00 0.17", "132 (In3Zn) 2.02 2.39 2.94 2.71 3.15 2.92 0.50", "133 (InZn2) 1.89 2.07 4.08 3.72 4.31 4.08 0.86", "134 (GaZn3) 1.81 2.13 4.15 3.94 4.27 4.15 0.87", "135 (In3) 2.05 2.08 5.76 5.35 6.04 5.75 0.10", "136 (In2Zn) 1.98 2.09 4.98 4.68 5.26 4.97 0.49", "137 (In3Zn) 1.99 2.21 -2.98 -2.79 -3.17 -2.96 0.53", "138 (In2Zn2) 1.96 2.27 3.29 3.12 3.47 3.28 0.46", "139 (GaZn3) 1.86 2.08 -2.41 -2.24 -2.56 -2.43 0.67", "140 (In2Zn) 1.93 2.07 5.31 4.91 5.57 5.30 0.27", "141 (InGaZn2) 1.93 2.30 -1.95 -1.87 -2.05 -1.96 0.76", "142 (In2Zn2) 2.04 2.20 -2.84 -2.67 -2.96 -2.84 0.64", "143 (InGaZn) 1.81 2.16 4.13 3.77 4.39 4.13 0.89", "144 (InGaZn) 1.82 2.13 4.33 4.14 4.43 4.32 0.63", "145 (In3Ga) 1.88 2.29 -3.37 -3.31 -3.41 -3.37 0.96", "146 (In3Ga) 1.94 2.52 3.22 2.96 3.40 3.21 0.48", "147 (InGaZn2) 1.89 2.20 3.39 3.17 3.53 3.38 0.69", "148 (InZn3) 1.95 2.16 2.44 2.40 2.50 2.43 0.61", "149 (InZn3) 1.93 2.14 -1.54 -1.53 -1.58 -1.53 0.47", "150 (In2Zn2) 2.03 2.15 2.19 2.02 2.36 2.20 0.35", "151 (Zn4) 1.93 2.06 1.63 1.51 1.69 1.62 0.79", "152 (GaZn3) 1.87 2.13 -3.09 -3.00 -3.16 -3.09 0.51", "153 (InGaZn) 1.89 2.10 5.21 4.91 5.42 5.21 0.50", "154 (In3Zn) 2.10 2.26 2.62 2.42 2.83 2.62 0.34", "155 (InGa2) 1.86 2.19 5.04 4.59 5.36 5.07 0.41", "156 (In2Zn2) 1.94 2.59 -1.80 -1.70 -1.97 -1.79 0.69", "157 (InGaZn2) 1.95 2.26 2.40 2.26 2.49 2.40 0.79", "158 (Ga2Zn) 1.84 1.97 3.07 2.85 3.25 3.08 0.89", "159 (In3) 2.08 2.13 5.83 5.44 6.10 5.81 0.39", "160 (In4) 2.14 2.48 -3.44 -3.17 -3.66 -3.41 0.54", "161 (InZn3) 1.95 2.15 -2.92 -2.79 -3.05 -2.90 0.93"], "mean_size_of_C_Q_MHz": {"all": {"r²SCAN": 3.18, "LAK": 2.98, "HSE06": 3.33, "semicore r²SCAN": 3.18}, "the 31 with 3 metals": {"r²SCAN": 4.57, "LAK": 4.23, "HSE06": 4.79, "semicore r²SCAN": 4.57}, "the 58 with 4 metals": {"r²SCAN": 2.48, "LAK": 2.35, "HSE06": 2.58, "semicore r²SCAN": 2.47}}}, "run_times": ["r²SCAN ground state, with core levels and field gradients, in VASP (162 atoms): 600 s on 16 vCPUs (AMD EPYC).", "LAK ground state, with core levels and field gradients, in VASP (162 atoms): 900 s on 16 vCPUs (AMD EPYC).", "HSE06 ground state, with core levels and field gradients, in VASP (162 atoms): 3,264 s on 16 vCPUs (AMD EPYC).", "semicore r²SCAN ground state, with core levels and field gradients, in VASP (162 atoms): 2,637 s on 16 vCPUs (AMD EPYC)."]}